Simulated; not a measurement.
{"formula": "MgTi2(PO4)3", "space_group": "R-3c", "property": "surface energy and band edges", "of": {"face": "(1 1 -2 6)", "termination": "O, with O at 0.20 Å and 4 O at 0.40 Å beneath it as cut"}, "method": {"name": "r²SCAN on a slab, with HSE06 for the band edges that are marked so", "program": "dft", "known_error": "Magnets with a gap are untested, and on ten faces of other crystals ionisation energies were on average 0.8 eV too low in r²SCAN and 0.4 eV off in HSE06, and up to 1.7 and 1.1 too low."}, "notes": ["The slab was started in the crystal's magnetic order, and no other was tried at the face.", "The band edges given are the crystal's own.", "Broken P–O bonds may be left dangling, and a face that rebonds can have a far lower energy and other band edges.", "The surface stress is rough: in our test on one face of a metal, it went from 0.8 to 1.9 N/m with the mesh and the thickness.", "The moments are sizes, for each element's outermost atoms, however deep those lie. Each is within a sphere whose radius is about 0.4 of its atom's shortest bond, so a change in that bond at the face changes the value by that alone.", "The cut parts a slightly buckled plane of atoms, and a face that ends in the whole plane can have very different values.", "The cut breaks 4.9 Ti–O (1.90 to 2.07 Å), 3.7 Mg–O (2.15 Å) and 2.4 P–O (1.53 Å) bonds per nm², for the two new faces together.", "The slab's atoms weren't shaken in DFT, so any distortion that orders the orbitals at the face may have been missed. In our tests with a U on six faces whose ions have a choice of orbitals, shaking lowered two surface energies, by 12 and 23%.", "The slab is bare and stoichiometric. A learned potential (PET-OMat) chose its cut and starting positions, from which r²SCAN relaxed it, with its middle held. A reconstruction may have been missed.", "The remaining notes are on the crystal's structure and ground state.", "r²SCAN can choose the wrong magnetic order, or give one to a crystal that really has none."], "caution": "Some of these results are doubtful; see the notes after them.", "values": {"surface_energy_J_per_m2": 0.81, "ionisation_energy_eV": 4.69, "electron_affinity_eV": 4.45, "ionisation_energy_hse06_eV": 5.21, "electron_affinity_hse06_eV": 4.74, "work_function_eV": 4.66, "gap_at_face_eV": 0.0, "tensile_surface_stress_averaged_over_directions_N_per_m": 2.3, "outer_atoms_move_out_from_slab_middle_A": {"O": -0.49}, "moment_within_spheres_of_topmost_atoms_μB": {"Ti": {"least": 0.14, "greatest": 0.62}}, "their_moment_within_spheres_in_the_crystal_μB": {"Ti": 0.36}}, "structure": {"cell": {"a": 8.594, "c": 20.466}, "sites": [["Mg", "6b", 0, 0, 0], ["Ti", "12c", 0, 0, 0.1441], ["P", "18e", 0.2962, 0, 0.25], ["O", "36f", 0.0085, 0.198, 0.3109], ["O", "36f", 0.0169, 0.183, 0.9252]], "relaxed_in": "r²SCAN", "starting_structure": "a calculated one from the Materials Project", "slab": {"atoms": 216, "thickness_A": 16.0, "surface_cell": {"a": 12.04, "b": 14.79, "gamma": 66.5}}}, "ground_state": {"method": "r²SCAN", "program": "dft", "energy_above_hull_meV_per_atom": 9, "magnetic_order": "ferromagnetic", "kind_of_order_is_decided_in_this_method": false}, "notes_on_the_results": {"notes": ["Relaxing forms new P–O bonds of 1.59 Å in place of severed ones.", "It moves O atoms by up to 2.7 Å, so the values are of a face that has rearranged, and may no longer end as it was cut.", "The surface energy isn't converged with thickness, or else the two slabs' spins or orbitals are in different states: a thinner slab gives 0.89 J/m².", "The slab has next to no gap. That may be because its faces have states of their own, but also because its d or f electrons have filled other orbitals than in the crystal, so all its values are doubtful.", "HSE06 was run on a mesh that is coarse for a slab with no gap, so its band edges are less sure.", "The surface stress isn't converged with thickness: a thinner slab gives 2.7 N/m.", "In r²SCAN+U (U = 1.4 eV on Ti) the crystal has a gap of 0.25 eV. Here it's relaxed and cut without the U, which our slabs keep only for closed shells, or for magnets with a clear gap. The slab's d or f electrons may still have settled in other orbitals than the crystal's, which isn't checked directly.", "Another cut of this face gives 0.79 J/m², as the mean of its two sides.", "The remaining notes are on the crystal's structure and ground state.", "The magnetic order is undecided, since the lowest states are too close to rank with confidence.", "The gap depends on the order: in r²SCAN and on the same k-points, another state, with opposed spins and no net moment, has a gap that is 0.05 eV wider.", "Without a U, the gap in r²SCAN of a compound with moments on an open d shell can be several times too narrow."]}, "run_times": {"this_property": ["The learned potential PET-OMat, first guess at the structure, which DFT may not use (36 atoms): 11 s on 4 vCPUs (AMD EPYC).", "The learned potential PET-OMat, screening and relaxations of candidate slabs, 5 runs: from 10 s (at most 96 atoms) to 16 min (at most 200 atoms, 11 faces) on 16 vCPUs, summing to 27 min.", "r²SCAN relaxation in a fixed cell, 10 runs (spin-polarised, cell with vacuum): from 1.8 min (108 atoms, 6 k-points, 7 steps) to 29 min (144 atoms, 9 k-points, 5 steps) on 16 vCPUs, summing to 91 min.", "r²SCAN relaxation in a fixed cell (216 atoms, 9 k-points, spin-polarised, cell with vacuum, 8 steps): 22 min on 32 vCPUs (Intel Xeon).", "r²SCAN single point, 17 runs: from 11 s (72 atoms, 4 k-points, cell with vacuum) to 22 min (216 atoms, 20 k-points, spin-polarised, cell with vacuum) on 16 vCPUs, summing to 99 min.", "r²SCAN single point, 2 runs (216 atoms, 20 k-points, spin-polarised, cell with vacuum): 24 to 41 min each on 32 vCPUs (Intel Xeon).", "r²SCAN single point with band energies, 4 runs (spin-polarised): from 10 s (36 atoms, 50 k-points, bands at 1 k-point) to 31 min (216 atoms, 20 k-points, bands at 14 k-points, cell with vacuum) on 16 vCPUs, summing to 48 min.", "r²SCAN single point with band energies (36 atoms, 16 k-points, bands at 1 k-point, spin-polarised): 23 s on 4 vCPUs (Intel Xeon).", "r²SCAN single point with band energies (216 atoms, 20 k-points, bands at 14 k-points, spin-polarised, cell with vacuum): 46 min on 32 vCPUs (Intel Xeon).", "HSE06 single point with band energies, 3 runs (36 atoms, 16 k-points, spin-polarised): from 65 s to 1.8 min (both of those: bands at 3 k-points) on 16 vCPUs, summing to 4.2 min.", "PBEsol+U single point, 2 runs (36 atoms, 9 k-points, spin-polarised): 21 to 30 s each on 4 vCPUs (Intel Xeon).", "PBEsol+U search for the lowest filling of the orbitals (36 atoms, 9 k-points, spin-polarised, light settings): 4.3 min on 4 vCPUs (Intel Xeon).", "HSE06 single point, 2 runs (4 k-points, cell with vacuum): 2.8 min (72 atoms) and 17 min (108 atoms, spin-polarised) on 16 vCPUs (Intel Xeon).", "HSE06 single point, 2 runs (144 atoms, 4 k-points, spin-polarised, cell with vacuum): 21 to 26 min each on 32 vCPUs (Intel Xeon).", "Together these used 174 vCPU-hours.", "These runs were for 4 cuts of its faces together."]}}